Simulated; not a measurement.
{"formula": "Na4Ac3NpS8", "space_group": "R-3m", "property": "Mössbauer parameters", "of": {"nucleus": "237Np"}, "method": {"name": "r²SCAN+rVV10", "program": "dft", "known_error": "In our tests its isomer shifts missed 6 measured ones by 6 mm/s on average, of a range of 92."}, "notes": ["The parameters are for atoms at rest. They are calculated with harder PAW data than usual. Velocities are for the γ ray of 59.54 keV. The coupling is eQVzz, for the ground level's tabulated quadrupole moment Q of +3886 mb (Stone, IAEA, INDC(NDS)-0833, 2021).", "The isomer shift is against NpAl₂, from the density at the nucleus by a straight line that is fitted to the measured shifts of 6 sites. So few sites, of which only one is in a metal, make the known error itself unsure. The one of Np(VI) was missed by 16 mm/s when it was left out of the fit. We haven't compared this nucleus's calculated couplings with measured ones.", "Spin–orbit coupling is left out, which can move the gradients at and beside Np. In our tests it moved some heavy elements' by next to nothing, and Bi's in Bi₂Se₃ by over half.", "The gradients are those of the magnetic state, whose order, uneven filling of the orbitals or slight distortion can give a site a gradient or an asymmetry that the structure's symmetry forbids.", "The remaining notes are on the crystal's structure and ground state.", "A partly filled 5f shell has several states in r²SCAN, and a calculation can end in one that is up to 0.1 eV per atom above the lowest, with another gap and another ranking of the magnetic orders.", "The ground state's moments on neptunium are the spins alone, without the orbital moments that spin–orbit coupling brings. The real moments on neptunium, and their order, may be quite different, or they may vanish.", "r²SCAN puts the filled 5f levels of neptunium too high and the empty ones too low, so the real gap may be much wider than r²SCAN's.", "With spin–orbit coupling a gap in r²SCAN+rVV10 is usually too narrow, so it needn't be nearer the real one than the gap without.", "r²SCAN+rVV10 can choose the wrong magnetic order, or give one to a crystal that really has none."], "caution": "The crystal's structure or ground state is in some doubt; see the notes after the results.", "structure": {"cell": {"a": 8.569, "c": 19.736}, "sites": [["Na", "3a", 0, 0, 0], ["Na", "9e", 0.5, 0, 0], ["Ac", "9d", 0.5, 0, 0.5], ["Np", "3b", 0, 0, 0.5], ["S", "6c", 0, 0, 0.2494], ["S", "18h", 0.1607, 0.8393, 0.5802]], "relaxed_in": "r²SCAN+rVV10", "starting_structure": "a calculated one from the Alexandria database"}, "values": {"sites": {"Np": {"isomer_shift_mm_per_s": 24, "quadrupole_coupling_mm_per_s": null}}}, "ground_state": {"method": "r²SCAN+rVV10", "program": "dft", "energy_above_hull_meV_per_atom": 14, "magnetic_order": "ferromagnetic", "kind_of_order_is_decided_in_this_method": false}, "notes_on_the_results": {"notes": ["At Np the calculation gives a quadrupole coupling eQVzz of +22.32 mm/s, from Vzz = +11.4 along c and η = 0, with Vzz in 10²¹ V/m².", "No quadrupole coupling is given as a value, since the f shell may be partly filled, and this calculation can't be relied on for which of its orbitals are filled.", "No hyperfine field is given, since at Np it usually comes mostly from the 5f electrons' orbital moment, which needs spin–orbit coupling.", "The remaining notes are on the crystal's structure and ground state.", "The magnetic order is undecided, since the lowest states are too close to rank with confidence.", "The gap depends on the order: in r²SCAN+rVV10 and on the same k-points, another state, with opposed spins and no net moment, has a gap that is 0.07 eV wider."]}, "run_times": {"this_property": ["r²SCAN+rVV10 single point with electric field gradients (16 atoms, 98 k-points, spin-polarised, 800 eV cutoff): 1.8 min on 16 vCPUs (Intel Xeon)."]}}